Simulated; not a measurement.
{"formula": "HgIn2F2", "space_group": "I4/mmm", "property": "plasma frequency and Fermi velocity", "method": {"name": "r²SCAN", "program": "The DFT code and BoltzTraP2 26.3.1", "known_error": "In our tests on 28 metals, its plasma frequencies missed the measured ones by 13% in the median and were mostly too high, most of all in the magnets Fe and FeSn, at 1.7 and 2.6 times the measured."}, "notes": ["BoltzTraP2 interpolated the bands from 525 irreducible k-points. The sums over the Fermi surface are at 300 K, without spin–orbit coupling. The plasma frequency is Drude's, unscreened. All electrons are taken to have one mean free path λ, which isn't calculated. Correlations that make electrons heavier are left out."], "values": {"plasma_frequency_eV": 2.22, "rms_fermi_velocity_1e5_m_per_s": 7.36, "resistivity_times_mean_free_path_1e-16_ohm_m2": 75.5, "lowest_plasma_frequency_eV": 1.68, "highest_plasma_frequency_eV": 2.45, "resistivity_times_mean_free_path_along_best_axis_1e-16_ohm_m2": 64.6, "resistivity_times_mean_free_path_along_worst_axis_1e-16_ohm_m2": 114}, "structure": {"cell": {"a": 3.917, "c": 13.877}, "sites": [["Hg", "2a", 0, 0, 0], ["In", "4e", 0, 0, 0.3537], ["F", "4d", 0, 0.5, 0.25]], "relaxed_in": "r²SCAN", "starting_structure": "a calculated one from the Alexandria database"}, "ground_state": {"method": "r²SCAN", "program": "dft", "energy_above_hull_meV_per_atom": 36, "magnetic_order": "none"}, "notes_on_the_results": {"notes": ["The plasma frequency is 2.45 eV in the ab plane and 1.68 along c, with a root mean square of 2.22. On their own k-mesh, these sums have 0.074 states per eV and atom at the Fermi level.", "The resistivity times λ is 64.6 × 10⁻¹⁶ Ω m² in the ab plane and 114 along c, with a harmonic mean of 75.5."]}, "run_times": {"this_property": ["r²SCAN single point with band energies, 4 runs (5 atoms, 400 k-points): from 11 s (bands at 87 k-points) to 17 s (bands at 320 k-points) on 4 vCPUs (Intel Xeon), summing to 59 s.", "r²SCAN single point with band energies (5 atoms, 400 k-points, bands at 525 k-points): 4 s on 16 vCPUs (AMD EPYC).", "BoltzTraP2, band interpolation and Boltzmann transport, 3 runs (5 atoms, 3 bands): from 5 s (180 irreducible k-points) to 6 s (87 irreducible k-points) on 4 vCPUs (AMD EPYC), summing to 16 s.", "Together these used 6.1 vCPU-minutes."]}}